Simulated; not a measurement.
{"formula": "Re2N", "space_group": "P6_3/mmc", "property": "surface energy and work function", "of": {"face": "(1 0 -1 0)", "termination": "Re2N, with Re2N at 0.82 Å beneath it as cut"}, "method": {"name": "r²SCAN on a slab", "program": "dft", "known_error": "In our r²SCAN tests, work functions were 0.2 eV too low on average and up to 0.7 (37 faces of 16 crystals), and five elements' mean surface energies within 21% of measurement; compounds' are untested."}, "notes": ["The surface stress is rough: in our test on one face of a metal, it went from 0.8 to 1.9 N/m with the mesh and the thickness.", "The cut breaks 35.9 Re–Re (2.64 to 2.84 Å) and 14.4 Re–N (2.17 Å) bonds per nm², for the two new faces together.", "The slab is bare and stoichiometric. A learned potential (PET-OMat) chose its cut and starting positions, from which r²SCAN relaxed it. A reconstruction may have been missed, and no other thickness was tried.", "The values leave out spin–orbit coupling."], "structure": {"cell": {"a": 2.839, "c": 9.808}, "sites": [["Re", "4f", "1/3", "2/3", 0.6054], ["N", "2c", "1/3", "2/3", 0.25]], "relaxed_in": "r²SCAN", "starting_structure": "a calculated one from the Materials Project", "slab": {"atoms": 30, "thickness_A": 12.3, "surface_cell": {"a": 2.84, "b": 9.81, "gamma": 90.0}}}, "values": {"surface_energy_J_per_m2": 2.99, "work_function_eV": 5.36, "tensile_surface_stress_averaged_over_directions_N_per_m": 3.5, "outer_atoms_move_out_from_slab_middle_A": {"Re": -0.13, "N": -0.1}}, "ground_state": {"method": "r²SCAN", "program": "dft", "energy_above_hull_meV_per_atom": 41, "magnetic_order": "none"}, "run_times": {"this_property": ["The learned potential PET-OMat, first guess at the structure, which DFT may not use (6 atoms): 7 s on 4 vCPUs (AMD EPYC).", "The learned potential PET-OMat, screening and relaxations of candidate slabs, 3 runs (at most 112 atoms): from 67 s (1 face) to 97 s (13 faces) on 16 vCPUs (AMD EPYC), summing to 3.9 min.", "r²SCAN relaxation in a fixed cell (24 atoms, 104 k-points, cell with vacuum, 7 steps): 2.1 min on 4 vCPUs (AMD EPYC 9R45).", "r²SCAN single point, 2 runs: 29 s (12 atoms, 1,540 k-points) and 2.6 min (24 atoms, 220 k-points, cell with vacuum) on 4 vCPUs (Intel Xeon).", "r²SCAN relaxation in a fixed cell, 2 runs (30 atoms, 52 k-points, cell with vacuum): 17 s (5 steps) and 3.5 min (7 steps) on 16 vCPUs.", "r²SCAN single point, 2 runs (30 atoms, 120 k-points, cell with vacuum): 25 to 57 s each on 16 vCPUs (AMD EPYC).", "r²SCAN single point, 2 runs (6 atoms): 39 s (3,240 k-points) and 59 s (3,360 k-points) on 4 vCPUs (AMD EPYC).", "Together these used 2.9 vCPU-hours.", "These runs were for 3 cuts of its faces together."]}}